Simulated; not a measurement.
{"title": "H* + H* → H₂(g), at neighbouring atoms of two dimers in one row (Si–H and Si–H) on H-covered Si(001)-2×1, strained by +1.5% in its plane", "sort": "recombinative desorption", "process": "epitaxy on Si from the vapour, or its doping, pretreatment or contamination", "equation": "H* + H* → H₂(g)", "surface": "H-covered Si(001)-2×1, strained by +1.5% in its plane: rows of dimers, eight to a cell. Each dangling bond bears H. The site is neighbouring atoms of two dimers in one row (Si and Si), which each bear H. In the equation, * marks a group on the surface.", "series": [{"series": "recombinative desorption, as the strain changes (reaction: H* + H* → H₂(g); crystal: Si; face: (001)-2×1; cover of the other sites: H; at neighbouring atoms of two dimers in one row (Si–H and Si–H))", "what_changes": "the strain", "here": "strained by +1.5% in its plane"}, {"series": "recombinative desorption, as the site changes (reaction: H* + H* → H₂(g); crystal: Si; face: (001)-2×1; cover of the other sites: H; strain: strained by +1.5% in its plane)", "what_changes": "the site", "here": "at neighbouring atoms of two dimers in one row (Si–H and Si–H)"}, {"series": "recombinative desorption, as the cover of the other sites changes (reaction: H* + H* → H₂(g); crystal: Si; face: (001)-2×1; strain: strained by +1.5% in its plane; at neighbouring atoms of two dimers in one row (Si–H and Si–H))", "what_changes": "the cover of the other sites", "here": "H"}, {"series": "recombinative desorption, as the reaction changes (crystal: Si; face: (001)-2×1; cover of the other sites: H; site: neighbouring atoms of two dimers in one row; strain: strained by +1.5% in its plane)", "what_changes": "the reaction", "here": "H* + H* → H₂(g), at neighbouring atoms of two dimers in one row (Si–H and Si–H)"}, {"series": "recombinative desorption, as the crystal changes (reaction: H* + H* → H₂(g); face: (001)-2×1; cover of the other sites: H; site: neighbouring atoms of two dimers in one row; strain: strained by +1.5% in its plane)", "what_changes": "the crystal", "here": "Si, at neighbouring atoms of two dimers in one row (Si–H and Si–H)"}], "method": {"slab": "The slab has 7 atomic layers, and was built, before its strain, at the bulk's r²SCAN+rVV10 lattice constants. Its lowest two layers are held, as is the underside's ending of H. The top's reconstruction and cover were chosen, and weren't tested against others. For this record DFT relaxed all but the 64 held atoms of the slab's 160 (Si₁₁₂H₄₈), in a periodic cell of 15.61 by 15.61 Å at 90° (2.44 nm²) that is 25 Å high.", "dft": "Plane-wave PAW DFT in our DFT code, with a cutoff of 510 eV (around which the plane waves fade out), the single k-point (0.25, 0.25), Gaussian smearing of 0.02 eV and a dipole correction. Each gas is one molecule in a box, at the same cutoff. Structures were converged on r²SCAN+rVV10's own forces, to 0.03 eV/Å unless a doubt says otherwise, by our optimiser, in which a learned potential only chooses the next point. Each energy is then a single point with a search for lower electronic states, magnetic ones included. The values in HSE06-D3(BJ), rev-vdW-DF2, RPBE and ωB97M-V are such single points on r²SCAN+rVV10's structures, and not those methods' own minima or saddles. RPBE has no dispersion term, so can put a state that dispersion binds, as it does a large adsorbed molecule, far too high.", "search": "Paths were searched with the potential PET-MAD (PET-MAD-S 1.6, learned from r²SCAN without spin), with D3(BJ) added. From 1 choice of reacting atoms it relaxed 95 poses with the bonds half made, tried to climb from 1 of them to saddles, and drove the bonds from 10 other starts, and found 11 paths, repeats included. One of the lowest paths was then tried in DFT. Each saddle has a negative curvature in DFT, and was followed down on both sides. A lower path, or another reaction altogether, may exist.", "zero_point_terms": "They are harmonic, from the vibrations of 11 atoms at and around the reacting bonds, with all the others held. Each is for r²SCAN+rVV10's own states, and needn't suit a method whose value is between others."}, "known_errors": ["This sort of step missed our check against measurements. Against 6 measured barriers to the desorption of H₂ from Si, Ge and diamond, and of HCl and HBr from Ge, with zero-point terms added and the lowest of our mechanisms for each, r²SCAN+rVV10 was off by 0.33 eV on average (15% of their mean size), and too high in 4. On the same structures the error was 0.34 eV (15%) in HSE06-D3(BJ), 0.43 eV (19%) in rev-vdW-DF2, 0.49 eV (21%) in RPBE. Of 8 differences over 0.3 eV between those cases, r²SCAN+rVV10 had the right sign in 8, and was off by 0.63 eV (39%) on average. Most of the references rest on desorption peaks with an assumed prefactor, and are uncertain by about 15%. The largest misses, on diamond, are each for one mechanism. ", "In 94 random steps of this kind, a second search with two to four times the tries found a path more than 0.1 eV lower, or one with no barrier, in 6, where barriers averaged 1.0 eV. Six slower ones hadn't ended, and neither search can find a mechanism that wasn't among its routes.", "On our structures, mostly of non-metals, VASP's single points repeated 133 of r²SCAN+rVV10's barriers to 0.008 eV on average (1% of their mean size), and 159 reaction energies to 0.012 eV (1%). A finer k-mesh moved such values by under 0.01 eV on average (under 1%), and by 0.17 eV at most.", "Energies are electronic ones, extrapolated to no smearing, with no zero-point, thermal or entropy terms and no spin–orbit coupling. They hold for this slab and coverage, and the slab's size wasn't varied for this case."], "reacting_bonds": {"site_and_mechanism": "the two groups join and leave", "bonds_to_form": ["H159–H160"], "bonds_to_break": ["Si11–H159", "Si15–H160"]}, "outcome": "One saddle was found on the path.", "values": [{"quantity": "barrier", "definition": "The energy of the saddle less that of the surface before the step.", "eV": {"r²SCAN+rVV10": 2.34, "HSE06-D3(BJ)": 2.32, "rev-vdW-DF2": 2.09, "RPBE": 2.13, "ωB97M-V": 2.86}, "agreement": "The slab's 4 methods with dispersion span 0.77 eV, or 33% of r²SCAN+rVV10's value.", "zero_point_term_to_add_eV": {"r²SCAN+rVV10": -0.1}}, {"quantity": "reverse barrier", "definition": "The energy of the saddle less that of the path's end.", "eV": {"r²SCAN+rVV10": 0.1, "HSE06-D3(BJ)": 0.09, "rev-vdW-DF2": -0.07, "RPBE": 0.03, "ωB97M-V": 0.23}, "agreement": "The slab's 4 methods with dispersion disagree on the sign, and span 0.30 eV.", "zero_point_term_to_add_eV": {"r²SCAN+rVV10": 0.02}}, {"quantity": "largest rise", "definition": "Each method's own largest rise from one state to a later one, between the reactants and the products, among the states that it calculated. In r²SCAN+rVV10 it's from the surface before the step to the saddle.", "eV": {"r²SCAN+rVV10": 2.34, "HSE06-D3(BJ)": 2.32, "rev-vdW-DF2": 2.22, "RPBE": 2.13, "ωB97M-V": 2.86}, "agreement": "The slab's 4 methods with dispersion span 0.64 eV, or 27% of r²SCAN+rVV10's value.", "zero_point_term_to_add_eV": {"r²SCAN+rVV10": -0.1}}, {"quantity": "reaction energy", "definition": "The energy of the products apart less that of the surface before the step. It's negative where the step releases energy. The surface after is the lowest of 3 relaxed forms.", "eV": {"r²SCAN+rVV10": 2.29, "HSE06-D3(BJ)": 2.31, "rev-vdW-DF2": 2.22, "RPBE": 2.07, "ωB97M-V": 2.69}, "agreement": "The slab's 4 methods with dispersion agree on the sign, and span 0.47 eV, or 21% of r²SCAN+rVV10's value. RPBE, without dispersion, has the same sign as r²SCAN+rVV10.", "zero_point_term_to_add_eV": {"r²SCAN+rVV10": -0.16}}, {"quantity": "reaction energy before anything leaves", "definition": "The energy of the path's end less that of the surface before the step.", "eV": {"r²SCAN+rVV10": 2.24, "HSE06-D3(BJ)": 2.23, "rev-vdW-DF2": 2.16, "RPBE": 2.1, "ωB97M-V": 2.63}, "agreement": "The slab's 4 methods with dispersion agree on the sign, and span 0.47 eV, or 21% of r²SCAN+rVV10's value. RPBE, without dispersion, has the same sign as r²SCAN+rVV10.", "zero_point_term_to_add_eV": {"r²SCAN+rVV10": -0.12}}, {"quantity": "desorption energy of what leaves", "definition": "The energy of the products apart less that of the path's end. It includes the surface's relaxation afterwards, and no barrier to it was searched for.", "eV": {"r²SCAN+rVV10": 0.05, "HSE06-D3(BJ)": 0.08, "rev-vdW-DF2": 0.07, "RPBE": -0.03, "ωB97M-V": 0.06}, "agreement": "The slab's 4 methods with dispersion agree on the sign, and span 0.03 eV.", "zero_point_term_to_add_eV": {"r²SCAN+rVV10": -0.03}}], "rate_constants": {"about": "log₁₀ of rates in s⁻¹ over one saddle at one site, by harmonic transition-state theory. Each takes its method's energies, and r²SCAN+rVV10's quantum vibrations of the atoms that the zero-point terms cover, with those under 50 cm⁻¹ raised to that. The spread is that of the methods with dispersion. It isn't the whole error, since tunnelling, other paths, anharmonic motion and the other atoms' entropy are left out. None is given where a barrier is too low for the theory, or from a molecule that the method binds by under 3kT. They haven't been checked against measurements, and aren't rates of growth or etching.", "tables": [{"of": "From the surface before the step over the saddle.", "rates": [{"celsius": 400, "log10_per_second": {"r²SCAN+rVV10": -3.2, "HSE06-D3(BJ)": -3.1, "rev-vdW-DF2": -1.3, "RPBE": -1.7, "ωB97M-V": -7.1}, "spread_in_decades": 5.8}, {"celsius": 600, "log10_per_second": {"r²SCAN+rVV10": 0.8, "HSE06-D3(BJ)": 0.9, "rev-vdW-DF2": 2.2, "RPBE": 1.9, "ωB97M-V": -2.3}, "spread_in_decades": 4.5}, {"celsius": 800, "log10_per_second": {"r²SCAN+rVV10": 3.2, "HSE06-D3(BJ)": 3.3, "rev-vdW-DF2": 4.4, "RPBE": 4.2, "ωB97M-V": 0.8}, "spread_in_decades": 3.6}, {"celsius": 1000, "log10_per_second": {"r²SCAN+rVV10": 5.0, "HSE06-D3(BJ)": 5.0, "rev-vdW-DF2": 6.0, "RPBE": 5.8, "ωB97M-V": 2.9}, "spread_in_decades": 3.1}]}]}, "states": {"about": "All of these are r²SCAN+rVV10's, unless a key names another method. An atom's number is its place in the cell, and a bonded neighbour is any atom within about 1.3 times the sum of the covalent radii, which at a saddle can be a mere contact. Energies count from the surface before the step, with any arriving gas far away. An imaginary wavenumber is from DFT's curvature along a direction that the optimiser's model gave, so its size is a lower limit. Stiff vibrations are the harmonic ones above 1300 cm⁻¹, of the atoms around the reacting bonds alone. Bader's charges are left out where their basins were doubtful, and on a slab with covalent bonds between like atoms, where their signs can mislead. Löwdin's are on another scale, and are too positive by the electrons that their orbitals miss, as their mean shows. Atoms' moments are Hirshfeld's. A slab's gap and edges are those of the whole thin slab at its k-points, surface states and underside included, so they aren't the material's own. Those points omit Γ, so they can overstate even the slab's gap, and serve only to compare states. Where a molecule has no bound empty level, its LUMO is a state of its box. The dipole is the whole cell's, and is positive where its positive end is on top.", "in_order": [{"state": "the surface before the step", "is": "a minimum", "energy_eV": 0.0, "lengths_Å": {"H159–H160": 3.9, "Si11–H159": 1.49, "Si15–H160": 1.49}, "stiff_vibrations_per_cm": [2151, 2153, 2157, 2160], "bonded_neighbours_Å": {"Si11": "H159 1.49, Si27 2.37, Si23 2.37, Si12 2.42", "Si15": "H160 1.49, Si31 2.37, Si27 2.37, Si16 2.42", "H159": "Si11 1.49", "H160": "Si15 1.49"}, "loewdin_charges_e": {"Si11": 0.15, "Si15": 0.15, "H159": -0.04, "H160": -0.04, "mean of all atoms": 0.04}, "gap_eV": {"r²SCAN+rVV10": 1.82, "HSE06-D3(BJ)": 2.27}, "band_edges_from_the_vacuum_eV": {"r²SCAN+rVV10": {"highest_filled": -5.42, "lowest_empty": -3.6}, "HSE06-D3(BJ)": {"highest_filled": -5.66, "lowest_empty": -3.39}}, "dipole_e_Å": 0.18}, {"state": "the path's start", "is": "a minimum", "energy_eV": 0.0, "lengths_Å": {"H159–H160": 3.91, "Si11–H159": 1.49, "Si15–H160": 1.49}}, {"state": "the saddle", "is": "a saddle", "energy_eV": 2.34, "lengths_Å": {"H159–H160": 0.81, "Si11–H159": 2.24, "Si15–H160": 2.22}, "angles_deg": {"Si11–H159–H160": 131, "Si15–H160–H159": 132}, "imaginary_wavenumber_per_cm": 397, "stiff_vibrations_per_cm": [2153, 2156, 2900], "bonded_neighbours_Å": {"Si11": "Si27 2.34, Si23 2.38, Si12 2.41", "Si15": "Si27 2.34, Si31 2.38, Si16 2.41", "H159": "H160 0.81", "H160": "H159 0.81"}, "loewdin_charges_e": {"Si11": 0.02, "Si15": 0.02, "H159": 0.01, "H160": 0.01, "mean of all atoms": 0.04}, "moments_muB": {"cell": 0.0, "Si15": 0.24, "Si11": -0.24}, "gap_eV": {"r²SCAN+rVV10": 1.24, "HSE06-D3(BJ)": 1.59}, "dipole_e_Å": 0.15}, {"state": "the path's end", "is": "a minimum", "energy_eV": 2.24, "lengths_Å": {"H159–H160": 0.74, "Si11–H159": 3.2, "Si15–H160": 3.19}, "stiff_vibrations_per_cm": [2155, 2157, 4361], "bonded_neighbours_Å": {"Si11": "Si27 2.35, Si23 2.35, Si12 2.40", "Si15": "Si27 2.35, Si31 2.35, Si16 2.40", "H159": "H160 0.74", "H160": "H159 0.74"}, "loewdin_charges_e": {"Si11": 0.02, "Si15": 0.02, "H159": 0.03, "H160": 0.03, "mean of all atoms": 0.04}, "moments_muB": {"cell": 0.0, "Si15": 0.55, "Si11": -0.55}, "gap_eV": {"r²SCAN+rVV10": 1.24, "HSE06-D3(BJ)": 1.55}, "dipole_e_Å": 0.16}, {"state": "the surface after the step", "is": "a minimum", "stiff_vibrations_per_cm": [2156, 2158], "bonded_neighbours_Å": {"Si11": "Si27 2.35, Si23 2.36, Si12 2.40", "Si15": "Si27 2.35, Si31 2.35, Si16 2.40"}, "loewdin_charges_e": {"Si11": 0.02, "Si15": 0.02, "mean of all atoms": 0.04}, "moments_muB": {"cell": 0.0, "Si15": -0.57, "Si11": 0.57}, "gap_eV": {"r²SCAN+rVV10": 1.23, "HSE06-D3(BJ)": 1.55}, "band_edges_from_the_vacuum_eV": {"r²SCAN+rVV10": {"highest_filled": -5.12, "lowest_empty": -3.89}, "HSE06-D3(BJ)": {"highest_filled": -5.29, "lowest_empty": -3.74}}, "dipole_e_Å": 0.16}, {"state": "the leaving gas", "is": "a molecule of H₂", "lengths_Å": {"H159–H160": 0.74}, "stiff_vibrations_per_cm": [4432], "bonded_neighbours_Å": {"H159": "H160 0.74", "H160": "H159 0.74"}, "loewdin_charges_e": {"H159": 0.04, "H160": 0.04, "mean of all atoms": 0.04}, "homo_lumo_gap_eV": {"r²SCAN+rVV10": 10.91, "HSE06-D3(BJ)": 11.49}}]}, "structures": {"about": "Positions in Å of the reacting groups and the atoms that hold them, with the vacuum along +z. The slab is periodic in its plane, so two bonded atoms may be printed a cell apart. The minima and saddles are r²SCAN+rVV10's.", "the path's start": "Si11 8.55 7.80 14.88; Si12 10.96 7.80 14.88; Si15 8.55 11.71 14.88; Si16 10.96 11.71 14.88; Si23 7.92 5.85 13.68; Si27 7.92 9.75 13.68; Si31 7.92 13.65 13.68; H159 8.03 7.80 16.28; H160 8.03 11.71 16.28", "the saddle": "Si11 8.55 7.87 14.84; Si12 10.96 7.82 14.87; Si15 8.55 11.64 14.83; Si16 10.97 11.69 14.87; Si23 7.91 5.87 13.72; Si27 7.90 9.75 13.61; Si31 7.91 13.64 13.72; H159 8.33 9.36 16.50; H160 8.33 10.17 16.49", "the path's end": "Si11 8.56 7.79 14.81; Si12 10.97 7.80 14.88; Si15 8.56 11.72 14.81; Si16 10.97 11.71 14.88; Si23 7.91 5.84 13.67; Si27 7.89 9.75 13.70; Si31 7.91 13.67 13.67; H159 9.01 9.39 17.56; H160 9.02 10.13 17.54"}, "run_times": ["relaxations with the learned potential PET-MAD and D3(BJ) (160 atoms): 26 s on 8 vCPUs (AMD EPYC).", "search for the step's paths with the learned potential PET-MAD and D3(BJ) (160 atoms): 821 s on 16 vCPUs (AMD EPYC).", "r²SCAN+rVV10 relaxation in our DFT code, with the learned potential PET-MAD choosing the steps, 6 runs (158 to 160 atoms): 77 to 550 s each on 16 vCPUs (AMD EPYC, Intel Xeon).", "r²SCAN+rVV10 single point in our DFT code, with a search for lower electronic states, 10 runs (158 to 160 atoms): 105 to 591 s each on 16 vCPUs (AMD EPYC).", "r²SCAN+rVV10 search for saddles and their ends in our DFT code, with the learned potential PET-MAD choosing the steps (160 atoms): 1,219 s on 16 vCPUs (AMD EPYC).", "r²SCAN+rVV10 relaxation of a molecule in our DFT code, with the learned potential PET-MAD choosing the steps (2 atoms): 58 s on 8 vCPUs (Intel Xeon).", "r²SCAN+rVV10 single point of a molecule in our DFT code, with a search for lower electronic states (2 atoms): 19 s on 8 vCPUs (AMD EPYC).", "rev-vdW-DF2 single point of a molecule in our DFT code, with a search for lower electronic states (2 atoms): 40 s on 8 vCPUs (Intel Xeon).", "RPBE single point of a molecule in our DFT code, with a search for lower electronic states (2 atoms): 25 s on 8 vCPUs (Intel Xeon).", "HSE06-D3(BJ) single point of a molecule in our DFT code, with a search for lower electronic states (2 atoms): 17 s on 8 vCPUs (AMD EPYC).", "ωB97M-V single point of a molecule in our DFT code, with a search for lower electronic states (2 atoms): 44 s on 8 vCPUs (AMD EPYC).", "rev-vdW-DF2 single point in our DFT code, with a search for lower electronic states (160 atoms): 104 s on 16 vCPUs (AMD EPYC).", "RPBE single point in our DFT code, with a search for lower electronic states (160 atoms): 81 s on 16 vCPUs (AMD EPYC).", "HSE06-D3(BJ) single point in our DFT code, with a search for lower electronic states (160 atoms): 20 s on one H200.", "ωB97M-V single point in our DFT code, with a search for lower electronic states (160 atoms): 69 s on one H200.", "rev-vdW-DF2 single points on 3 structures in our DFT code, with a search for lower electronic states (160 atoms): 542 s on 16 vCPUs (AMD EPYC).", "RPBE single points on 3 structures in our DFT code, with a search for lower electronic states (160 atoms): 629 s on 16 vCPUs (AMD EPYC).", "HSE06-D3(BJ) single points on 3 structures in our DFT code, with a search for lower electronic states (160 atoms): 67 s on one H200.", "ωB97M-V single points on 3 structures in our DFT code, with a search for lower electronic states (160 atoms): 366 s on one H200.", "r²SCAN+rVV10 force constants by finite differences in our DFT code, 4 runs (158 to 160 atoms): 1,061 to 4,489 s each on 16 vCPUs (AMD EPYC, Intel Xeon).", "r²SCAN+rVV10 force constants by finite differences in our DFT code (2 atoms): 39 s on 8 vCPUs (Intel Xeon)."]}